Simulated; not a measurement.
{"formula": "RbMn3(CO3)4", "space_group": "R32", "property": "magnetocrystalline anisotropy and orbital moments", "method": {"name": "r²SCAN with spin–orbit coupling, by second variation with a local stand-in for r²SCAN's exchange–correlation kernel in the spins' response", "program": "dft", "known_error": "On 20 ferromagnetic metals in our tests, given their measured structures and orders, it had the measured easy direction for 15 and the anisotropy constant within a factor of two for 10, but another order can reverse its sign."}, "notes": ["These values belong to the calculated collinear order, which may well not be the real one, and another order would have others.", "The finest k-mesh has 1,280 points, with 131 empty bands and a smearing of 0.1 eV.", "An element's sites are numbered as they come in the structure.", "The remaining notes are on the crystal's structure and ground state.", "r²SCAN+U can choose the wrong magnetic order, or give one to a crystal that really has none."], "caution": "The crystal's structure or ground state is in some doubt; see the notes after the results.", "structure": {"cell": {"a": 9.685, "c": 8.501}, "sites": [["Rb", "3a", 0, 0, 0], ["Mn", "9d", 0.5408, 0, 0], ["C", "3b", 0, 0, 0.5], ["C", "9e", 0.4605, 0, 0.5], ["O", "9e", 0.5964, 0, 0.5], ["O", "9e", 0.8671, 0, 0.5], ["O", "18f", 0.0045, 0.2092, 0.7841]], "relaxed_in": "r²SCAN+U (U = 1.7 eV on Mn)", "starting_structure": "a calculated one from the Alexandria database"}, "values": {"anisotropy_constant_MJ_per_m3": null}, "ground_state": {"method": "r²SCAN+U", "program": "dft", "energy_above_hull_meV_per_atom": 37, "magnetic_order": "ferromagnetic", "kind_of_order_is_decided_in_this_method": false}, "notes_on_the_results": {"notes": ["None of the figures below is given as a value, since it is an oxide or a halide that comes out as a metal, which is often false and then spoils the anisotropy.", "Spin–orbit coupling is added to the collinear state by second variation. In r²SCAN the spin moments within atomic spheres are Mn 3.97, O2 0.04 μB. This calculation leaves out the U, so its moments and gap differ from the ground state's. The net spin moment gives μ₀M = 0.71 T.", "The easy axis comes out as c. Spins at right angles to it, along a, cost 0.0083 meV per magnetic atom more, so K = 0.0173 MJ/m³, to within about 0.0026 from the k-points and their smearing.", "Orbital moments within atomic spheres, in second variation, with the spins along c and then along a, and positive where parallel to the atom's spin: Mn −0.007 and −0.008 μB.", "The remaining notes are on the crystal's structure and ground state.", "The magnetic order is undecided, since the lowest states are too close to rank with confidence.", "The ground state's Fermi level lies about 0.4 eV below a gap of about 3.2 eV, with 1 hole between them for every 20 atoms. A functional without exact exchange, or a high symmetry, can spread out a carrier that the real crystal traps.", "The crystal comes out as a metal with its U, which suits insulators: a U favours moments, and an order of charges or orbitals that would open a gap can be missed."]}, "run_times": {"this_property": ["r²SCAN single point with force-theorem magnetic anisotropy, 2 runs (20 atoms, 160 k-points, spin-polarised): 87 s and 6.1 min (1,280-point k-mesh for the non-self-consistent bands) on 16 vCPUs (Intel Xeon).", "pymatgen, Ewald sums of magnetic dipoles: 1 s on 4 vCPUs (Intel Xeon).", "Together these used 2.0 vCPU-hours."]}}